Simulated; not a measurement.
{"material": "amorphous Ge₃₀Si₂₈Se₄₂", "nominal_atomic_percent": {"Ge": 30.0, "Se": 42.0, "Si": 28.0}, "how_its_cells_were_made": "A learned potential (a NEP) cooled 6 melts of about 100 atoms (starting temperature 1200 K) at 0.7 K/ps, under 0.3 GPa, and another, PET-MAD, annealed them. VASP, in r²SCAN+rVV10 without spin, then relaxed each glass's atoms and volume at 0 K. The melts were cooled under a load, which was chosen to bring six trial glasses near their measured densities. So fast a quench leaves more disorder than a real glass has, and the composition may really crystallise or unmix.", "cell": "Number 4 of 6. One cell's values scatter about the glass's.", "atoms_in_the_cell": {"Ge": 30, "Se": 42, "Si": 28}, "structure": {"method": "A learned potential's quench, last relaxed in r²SCAN+rVV10 by our DFT code.", "cubic_cell_side_angstrom": 13.702, "positions_angstrom": {"Ge": [[4.82, 0.06, 6.91], [5.39, 5.61, 2.87], [12.19, 8.33, 13.67], [2.78, 1.83, 3.11], [9.5, 7.57, 8.28], [7.19, 0.5, 7.63], [1.31, 10.28, 12.02], [8.94, 1.52, 6.17], [0.21, 8.05, 11.68], [0.68, 8.77, 8.88], [12.58, 5.39, 5.82], [13.12, 0.17, 2.2], [13.65, 10.61, 3.07], [10.2, 5.36, 6.52], [0.15, 4.63, 1.41], [1.17, 2.03, 10.83], [1.58, 4.0, 3.33], [2.37, 2.73, 12.84], [12.31, 6.53, 1.81], [9.56, 8.93, 10.42], [12.99, 7.15, 4.13], [1.81, 11.67, 4.58], [11.85, 10.56, 1.29], [4.74, 1.31, 4.71], [9.2, 5.02, 4.17], [0.26, 3.34, 5.41], [9.31, 1.55, 2.43], [1.22, 13.0, 0.74], [0.04, 13.64, 10.54], [12.56, 2.63, 1.93]], "Se": [[13.56, 11.73, 7.25], [5.49, 3.4, 8.71], [6.12, 3.31, 5.08], [1.94, 6.61, 12.64], [10.42, 3.22, 0.9], [8.95, 10.1, 5.54], [2.34, 10.73, 9.83], [10.58, 13.43, 5.61], [8.19, 12.25, 10.78], [11.84, 2.69, 4.2], [11.64, 12.34, 13.38], [11.64, 10.41, 10.29], [2.08, 2.54, 8.65], [7.79, 6.37, 9.59], [8.03, 8.44, 2.86], [3.46, 4.83, 6.27], [10.33, 1.34, 10.85], [12.38, 9.33, 4.71], [8.12, 0.64, 0.6], [3.49, 10.62, 13.05], [4.04, 0.14, 10.5], [9.88, 11.4, 2.5], [1.0, 0.4, 4.17], [4.14, 3.94, 11.88], [4.73, 11.35, 6.66], [4.98, 7.13, 1.03], [0.06, 6.15, 7.8], [13.28, 3.77, 11.17], [12.42, 1.91, 7.77], [7.89, 4.61, 12.67], [5.66, 9.57, 10.08], [6.43, 0.08, 3.54], [11.19, 5.9, 11.26], [1.92, 7.47, 4.6], [4.83, 0.13, 0.18], [6.97, 1.68, 11.43], [6.33, 7.32, 5.95], [1.26, 9.12, 1.69], [5.42, 3.47, 1.46], [7.2, 10.01, 13.53], [2.99, 7.99, 8.22], [3.78, 11.44, 3.11]], "Si": [[11.73, 0.35, 9.33], [8.23, 2.79, 4.26], [7.59, 10.06, 11.2], [10.24, 7.67, 12.4], [6.37, 10.42, 8.06], [9.5, 3.05, 9.53], [0.06, 12.32, 12.5], [4.96, 2.28, 10.62], [2.49, 11.02, 1.34], [1.29, 12.54, 8.87], [3.21, 5.52, 4.08], [7.93, 12.12, 8.5], [2.06, 6.56, 6.8], [7.13, 7.9, 0.81], [0.88, 4.59, 12.88], [10.42, 3.03, 7.4], [8.77, 6.41, 0.08], [10.8, 13.37, 3.14], [6.19, 1.26, 1.6], [7.75, 8.8, 7.06], [7.37, 2.21, 9.25], [3.0, 0.45, 8.49], [2.84, 1.05, 0.82], [9.15, 5.0, 10.78], [7.35, 6.56, 4.03], [11.58, 11.8, 8.49], [9.73, 11.62, 7.04], [10.09, 5.42, 1.9]]}}, "density": {"method": "The volume that VASP's r²SCAN+rVV10 gave after the learned potential's quench.", "known_error": "It was about 4% under the measured density in 32 chalcogenide glasses and films.", "g_per_cm3": 4.05}, "thermal_conductivity": {"method": "Calculated by the harmonic theory of Allen and Feldman, in r²SCAN+rVV10 without spin, by our plane-wave PAW DFT code. That relaxed the cell's atoms again at its volume, to 0.003 eV/Å, and found its force constants by perturbation theory, at 300 eV and Γ. They were interpolated to 4×4×4 wavevectors. The long-ranged forces of the Born charges are left out in this cell, where the filled and empty levels at that k-point, which may be a defect's, lie within 0.5 eV, and the levels there are smeared by 0.05 eV. A mode's diffusivity sums its couplings to the others by the heat flux, and we gave that sum's delta function a Gaussian's standard deviation of 0.54 meV, which is four spacings of the lower half of the modes. The modes have Bose–Einstein statistics, and the structure is frozen at every temperature. Anharmonicity, the long free paths of sound waves, any electrons' heat and a film's interfaces are left out.", "known_error": "It usually reads low, and it failed its check on changes. For about 35 chalcogenide glasses and films at room temperature, it gave a median of about 0.75 of the measured value, and 0.6 to 1.15 for eight in ten. Most bulk selenides read about 0.7, as did Ge₂Sb₂Te₅, the best-measured film, while one laboratory's films and two Te-rich glasses mostly read high. It followed the changes among bulk Ge–Ga–Se glasses, but among like tellurides it did worse than assuming none. Other temperatures are unchecked, and many such glasses soften or crystallise below 600 K.", "at_300_k_w_per_m_k": 0.218, "along_x_y_and_z_at_300_k_w_per_m_k": [0.207, 0.228, 0.219], "by_temperature_w_per_m_k": {"100 K": 0.186, "150 K": 0.204, "200 K": 0.212, "250 K": 0.216, "300 K": 0.218, "400 K": 0.221, "500 K": 0.222, "600 K": 0.223}}, "run_times": ["r²SCAN+rVV10 relaxation, perturbation theory and Allen–Feldman sums in our DFT code (100 atoms): 480 s on 16 vCPUs (AMD EPYC)."]}